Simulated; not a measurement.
{"fragment": "MoCl5", "formula": "MoCl5", "covered_by": "CH3*, 8 in the cell, or 5.9 a nm²", "face": "Mo₃Si(110)", "about": "Part of a network of reactions for the thermal atomic layer deposition of Mo3Si on itself. The slab was cut from the crystal at rev-vdW-DF2's lattice (a = 4.891 Å), and is 6.7 Å thick, with its lowest 44% of atoms held and Si outermost. In rev-vdW-DF2 it had the lowest surface energy of 15 endings of 5 low-index faces that aren't polar, each in its smallest cell, at chemical potentials midway between those of the film's equilibria with its two neighbouring solids. In rev-vdW-DF2's tests of this slab with Cl, CO and an adatom, a finer k-mesh than the energies' moved an energy of adsorption by up to 0.008 eV (0.5%), a wider cell (where the site was the same) by 0.005 eV (0.3%), and more held layers by 0.05 eV (3.1%), where the percentages are of those energies' mean size.", "method": "Plane-wave PAW DFT in our DFT code. rev-vdW-DF2 made the structures and vibrations, from starts that learned potentials proposed, and r²SCAN+rVV10, optB88-vdW and RPBE are single points on those structures. optB88-vdW is close kin to rev-vdW-DF2, so their agreement shows little. RPBE has no dispersion, so it binds large fragments too weakly, to the slab and to each other. A star marks what is adsorbed. Energies are electronic, with no zero-point energy unless they say so. PET-MAD ran with D3 dispersion. The slab is Mo48Si24, with its lowest 32 atoms held, in a cell of 1.35 nm² by 25 Å, with a dipole correction. Its k-mesh is 2×2 shifted for structures and 3×3 shifted for energies, which are extrapolated from a Gaussian smearing of 0.2 eV. Each energy had a search for lower electronic states. rev-vdW-DF2's also tested for a magnet, and the other methods have spin only where it found one. In a bond or a structure the slab's atoms are marked (s) and the layer's (l), and z is from the slab's highest atom under the layer alone. Atoms count as bonded within 1.22 times the sum of their covalent radii plus 0.1 Å, and hollows of different stacking aren't told apart. Wavenumbers are with the slab held still, so by the reduced mass the stretch of a bond to one of its atoms is too low, by up to about half where that atom is much the lighter. The layer is held still too, so the stretch of a heavy atom's bond to one of its light atoms can be several times too low. The layer's copies are spectators, and whatever the equation names is added to them. Every structure has that same count, which stay whole on the slab but are arranged anew, and its energy is taken against the layer alone, as its own search arranged it, which needn't be the lowest way. What is added can squeeze the spectators into the rest of a small cell, which can cost more than on a wide face at this coverage. Only a metal atom that is added, bare or in a complex, may bond to spectators, and not if one of its ligands is their like. Any other bond to one counts as another species, and so as another step. Whether such a layer would form, or last at a process's temperature, isn't tested here.", "the_layer_alone_in_rev-vdW-DF2": {"copies_by_their_bonds": {"C to 1 Si": 8}}, "known_errors": ["Against 9 binding energies of H, O and small molecules on Ru, Rh and Ir, derived from measurements, the mean absolute error was 0.33 eV (29% of the mean size) in rev-vdW-DF2, 0.49 (43%) in r²SCAN+rVV10, 0.33 (29%) in optB88-vdW and 0.29 (25%) in RPBE. In rev-vdW-DF2, all of them were too strong. RPBE's error is mostly that of NH₃ and two alkanes, which it binds too weakly or not at all. In rev-vdW-DF2, 7 differences between them of over 0.2 eV (0.61 on average) were 25% off, and 100% had the right sign. So rev-vdW-DF2 missed our pass mark (0.2 eV and 25%, with differences under 50% off and 85% right in sign). Trends between faces are barely tested. No measured case had a halogen, a precursor or a large ligand, or was on Mo or a compound.", "In all 26 whole reactions that were checked against tabulated enthalpies (of metal halides, carbonyls and RuO₄), all four methods put the way from the gaseous precursor to the film too far uphill, by a mean 1.6 to 1.9 eV a molecule (47% to 57% of the mean size). Their spread doesn't show this error, and how it's shared among the steps is unknown.", "That check is of clean faces. Among spectators only two values were checked, water's binding among O on Ru and CO's barrier to burning among O on Rh (with 0.44 of a layer, against the measured 0.5), and the mean absolute error was 0.18 eV (20% of the mean size) in rev-vdW-DF2, 0.33 (37%) in r²SCAN+rVV10, 0.18 (21%) in optB88-vdW and 0.27 (30%) in RPBE. These are too few for a pass.", "A lower arrangement may exist. A fragment that is no step's reactant has seldom had such a start.", "Of 161 random states and tops on covered faces, a search twice as long from another seed found one lower by over 0.1 eV for 29 (18%), by 1.12 eV at most, and only a higher one for 25. It found one for 1 of the 2 that had none.", "In 14 random cases with no spin in the narrower cells, VASP's r²SCAN+rVV10 gave the saddles' heights over their two ends within 0.008 eV of this program's on average (1.0% of their mean size), and 0.04 eV at worst."], "search": "The learned potential PET-MAD relaxed 56 starts, and then 32 changes to the lowest. The starts brought the free molecule down onto the layer or into a hole in it, or took its poses from the clean face, so a lower form may lie behind a barrier. Another learned potential relaxed the lowest again. DFT relaxed 5 of the proposed structures.", "reaction": "MoCl5(g) → MoCl5*", "its_energy_eV": {"covered": {"rev-vdW-DF2": -2.37, "r²SCAN+rVV10": -2.71, "optB88-vdW": -2.32, "RPBE": 0.91, "range": "3.62 eV, 174% of their mean size (0.39 eV without RPBE)", "signs": "differ, but only by RPBE's"}, "clean": {"rev-vdW-DF2": -3.71, "r²SCAN+rVV10": -3.9, "optB88-vdW": -3.64, "RPBE": -2.01}}, "rise_from_the_clean_face_eV": {"rev-vdW-DF2": 1.34, "r²SCAN+rVV10": 1.19, "optB88-vdW": 1.32, "RPBE": 2.92, "range": "1.73 eV, 102% of their mean size (0.15 eV without RPBE)", "signs": "agree"}, "entrance": "PET-MAD pressed the molecule through the layer onto the slab and lifted it off in several ways, and DFT relaxed only the highest point of the lowest one or two, with the height of its centre held and springs that keep its bonds from stretching far, which can raise it. A point whose layer then moved by over 0.8 Å is passed over, so the easiest way in may be lower. It lay 4.3 Å from the slab, and at -0.58 eV against the free molecule in rev-vdW-DF2. So no clear barrier over the gas was seen, but the potential may hide one further in. The layer moved by up to 0.3 Å in that relaxation, so a point further in may lie higher.", "in_rev-vdW-DF2": {"bonded": "Mo to 3 Mo and 1 Si; Cl to 1 Mo (×3); Cl to 1 Si", "bonded_on_the_clean_face": "Mo to 2 Mo and 2 Si; Cl to 1 Mo (×2); Cl to 1 Si (×2)", "bonds_to_the_slab_Å": {"Mo1–Si(s)": [2.38], "Mo1–Mo(s)": [2.94, 3.29, 3.34], "Cl3–Mo(s)": [2.43], "Cl4–Si(s)": [2.58], "Cl5–Mo(s)": [2.47], "Cl6–Mo(s)": [2.44]}, "own_bonds_Å": {"Mo1–Cl2": 2.39, "Mo1–Cl3": 2.43, "Mo1–Cl4": 2.42, "Mo1–Cl5": 2.36, "Mo1–Cl6": 2.43}, "bader_charge_e": -1.42, "bader_charges_e": {"Mo1": 1.22, "Cl2": -0.53, "Cl3": -0.52, "Cl4": -0.54, "Cl5": -0.53, "Cl6": -0.52}, "work_function_eV": {"the_layer_alone": 4.34, "with_it": 5.25}, "moment_of_the_cell_μB": 0.98, "wavenumbers_cm-1": "68 75 81 109 127 156 175 180 182 189 239 246 251 285 295 298 338 361", "to_the_nearest_spectators_Å": ["Cl4–H(l) 2.21", "Cl5–H(l) 2.36", "Cl4–H(l) 2.55"], "structure_Å": "Mo1 0.00 0.00 1.73; Cl2 0.15 0.23 4.10; Cl3 -2.10 1.22 1.84; Cl4 -1.43 -1.87 2.26; Cl5 1.46 1.85 1.73; Cl6 1.80 -1.62 1.86; Mo(s) -2.12 1.02 -0.58; Mo(s) 1.73 -1.69 -0.58; Mo(s) 1.03 1.38 -0.66; Si(s) -0.81 -1.20 -0.15; H(l) -2.24 -3.86 1.74; H(l) 1.91 4.17 1.87; H(l) -0.08 -4.04 2.16"}, "doubts": ["Some of these results are doubtful; see the notes after them."], "notes_on_the_results": {"doubts": ["On PET-MAD 14 of 112 starts of MoCl5* on the clean face broke up, so it may split as it lands. Its state is only the lowest that stayed whole."]}, "run_times": ["a search for a fragment's layers with the learned potential PET-MAD (168 atoms): 8,028 s on 16 vCPUs (AMD EPYC).", "anneals by molecular dynamics, and relaxations with a learned potential, and not DFT (104 atoms): 115 s on one shared H100.", "relaxations with a learned potential, and not DFT, 2 runs (104 to 110 atoms): 2 s each on one shared H100.", "rev-vdW-DF2 relaxation of a slab in our DFT code, 10 runs (104 to 110 atoms): 123 to 577 s each on 16 vCPUs (AMD EPYC, Intel Xeon).", "rev-vdW-DF2 single point on a slab in our DFT code, with a search for lower electronic states, 5 runs (104 atoms): 27 to 635 s each on 16 vCPUs (AMD EPYC, Intel Xeon).", "a search for a fragment's poses with the learned potential PET-MAD (78 atoms): 893 s on 16 vCPUs (AMD EPYC).", "a search for a fragment's poses among spectators with the learned potential PET-MAD (110 atoms): 964 s on 16 vCPUs (AMD EPYC).", "r²SCAN+rVV10 single point on a slab in our DFT code, with a search for lower electronic states, 2 runs (104 atoms): 167 to 491 s each on 16 vCPUs (AMD EPYC, Intel Xeon).", "optB88-vdW single point on a slab in our DFT code, with a search for lower electronic states, 2 runs (104 atoms): 66 to 91 s each on 16 vCPUs (AMD EPYC).", "RPBE single point on a slab in our DFT code, with a search for lower electronic states, 2 runs (104 atoms): 99 to 114 s each on 16 vCPUs (Intel Xeon).", "rev-vdW-DF2 single point on a slab in our DFT code, with a search for lower electronic states, 3 runs (110 atoms): 260 to 671 s each on 32 vCPUs (AMD EPYC, Intel Xeon).", "rev-vdW-DF2 force constants of an adsorbate by finite differences in our DFT code (110 atoms): 1,468 s on 16 vCPUs (Intel Xeon).", "r²SCAN+rVV10 single point on a slab in our DFT code, with a search for lower electronic states, 2 runs (110 atoms): 354 to 1,251 s each on 32 vCPUs (AMD EPYC, Intel Xeon).", "optB88-vdW single point on a slab in our DFT code, with a search for lower electronic states, 2 runs (110 atoms): 202 to 207 s each on 32 vCPUs (AMD EPYC).", "RPBE single point on a slab in our DFT code, with a search for lower electronic states, 2 runs (110 atoms): 135 to 153 s each on 32 vCPUs (AMD EPYC).", "rev-vdW-DF2 relaxation with a molecule's height held in our DFT code, with the learned potential PET-MAD choosing the steps, 2 runs (110 atoms): 337 to 370 s each on 16 vCPUs (AMD EPYC, Intel Xeon)."]}